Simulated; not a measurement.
{"formula": "MnPd2O6", "space_group": "P-31m", "property": "band gap and magnetic moments under pressure", "method": {"name": "r²SCAN+rVV10, from cells of slightly less and more volume with the shape and atoms relaxed, at 0 K", "program": "dft", "known_error": "In our tests of r²SCAN on nine mostly stiff crystals without moments, the gap's dE/d ln V was on average 1.0 eV from the measured one and its dE/dP 7 meV per GPa, though a soft crystal's error per GPa can be many times that, and those tests say nothing of a magnet's slopes."}, "notes": ["Its molecules, chains or layers are only weakly bound to one another, so the modulus, and any slope per GPa, is rough.", "The remaining notes are on the crystal's structure and ground state.", "Without a U, the gap in r²SCAN+rVV10 of a compound with moments on an open d shell can be several times too narrow.", "r²SCAN+rVV10 can choose the wrong magnetic order, or give one to a crystal that really has none."], "caution": "The crystal's structure or ground state is in some doubt; see the notes after the results.", "values": {"gap_slope_with_pressure_meV_per_GPa": -36.4, "gap_slope_with_log_volume_eV": 1.66, "least_direct_gap_slope_with_log_volume_eV": 1.48, "log_moment_slope_with_log_volume": 0.06, "hydrostatic_bulk_modulus_GPa": 45.7}, "structure": {"cell": {"a": 5.163, "c": 4.27}, "sites": [["Mn", "1a", 0, 0, 0], ["Pd", "2c", "1/3", "2/3", 0], ["O", "6k", 0.3208, 0, 0.2256]], "relaxed_in": "r²SCAN+rVV10", "starting_structure": "a calculated one from the Alexandria database"}, "ground_state": {"method": "r²SCAN+rVV10", "program": "dft", "energy_above_hull_meV_per_atom": 70, "band_gap_eV": 1.17, "magnetic_order": "ferromagnetic", "kind_of_order_is_decided_in_this_method": false}, "notes_on_the_results": {"notes": ["With 2% less and more volume (steps of 0.02 in ln V), and the shape and atoms relaxed, in the same magnetic order, the pressure changes by +1.02 and −0.81 GPa, which is a bulk modulus of 45.7 GPa. Each 1% of volume changes a by 0.04% and c by 0.91%.", "The r²SCAN+rVV10 gap changes by −33 meV when squeezed and by +34 meV when stretched, so dE/d ln V is 1.66 eV and dE/dP is −36.4 meV per GPa.", "The least direct gap changes by −29 meV when squeezed and by +30 meV when stretched, so its dE/d ln V is 1.48 eV and its dE/dP is −32.3 meV per GPa.", "The integral of the spin density's size, which is 0.38 μB per atom, changes by −0.13% when squeezed and by +0.13% when stretched, so d ln m/d ln V is 0.06. The net moment doesn't change.", "The remaining notes are on the crystal's structure and ground state.", "The magnetic order is undecided, since the lowest states are too close to rank with confidence.", "The gap depends on the order: in r²SCAN+rVV10 and on the same k-points, another state, with opposed spins and no net moment, has a gap that is 0.20 eV wider."]}, "run_times": {"this_property": ["r²SCAN+rVV10 relaxation in a fixed cell, 5 runs (9 atoms, 441 k-points, spin-polarised): from 9 s (1 step) to 12 s (4 steps) on 16 vCPUs (AMD EPYC), summing to 50 s.", "r²SCAN+rVV10 single point with band energies, 3 runs (9 atoms, 441 k-points, bands at 54 k-points, spin-polarised): 8 s each on 16 vCPUs (AMD EPYC), summing to 24 s.", "Together these used 20 vCPU-minutes."]}}